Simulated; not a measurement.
{"formula": "C16H12ClFO3S", "space_group": "P-1", "property": "relaxed structure and formation energy", "method": {"name": "r²SCAN+rVV10", "program": "dft", "known_error": "On molecular and organic crystals with hydrogen in our tests, none with a Hubbard U, it put 14 formation energies 0.1 eV per atom below their measured enthalpies, and made volumes 5% too small, on average. Its competing phases and elements may have used any of our builds. Put on one zero, their energies agreed within 0.13 meV per atom in nine of ten, but about one magnetic run in fifty ended in another state."}, "notes": ["DFT took every step of the relaxation. No distortion of lower symmetry was looked for, except any that an order of spins or orbitals brings, so the crystal may be unstable against one.", "The hull is built from a list of measured and predicted phases of these elements, in the same method. Most of those were relaxed by a learned potential and then loosely by DFT, which in a few left the potential's cell as it was.", "The formation energy leaves out zero-point energy, which matters with so much hydrogen.", "The cohesive energy is relative to free atoms, and not to free molecules.", "An organic compound can lie far above the hull and still keep, since its bonds change only over high barriers.", "The groups are judged by their atoms' distances, and leave out bonds to metals.", "A label such as C1 counts that element's sites, in the structure's order.", "Our list of phases has no other structure of this formula, so none was compared.", "In a crystal of molecules, the gap in r²SCAN+rVV10 was typically 35 to 45% narrower than by G₀W₀ in our tests."], "structure": {"cell": {"a": 8.21, "b": 9.751, "c": 9.933, "alpha": 73.99, "beta": 67.09, "gamma": 74.77}, "sites": [["C", "2i", 0.0148, 0.2954, 0.4979], ["C", "2i", 0.0851, 0.9188, 0.3381], ["C", "2i", 0.089, 0.0065, 0.6376], ["C", "2i", 0.1259, 0.776, 0.4061], ["C", "2i", 0.1117, 0.6493, 0.0049], ["C", "2i", 0.1556, 0.6045, 0.8714], ["C", "2i", 0.1774, 0.5695, 0.1177], ["C", "2i", 0.1912, 0.2219, 0.4719], ["C", "2i", 0.2286, 0.078, 0.5401], ["C", "2i", 0.2721, 0.4749, 0.8427], ["C", "2i", 0.2917, 0.4384, 0.0919], ["C", "2i", 0.3175, 0.4255, 0.701], ["C", "2i", 0.3367, 0.3964, 0.9562], ["C", "2i", 0.387, 0.3227, 0.1742], ["C", "2i", 0.3979, 0.9171, 0.8952], ["C", "2i", 0.4811, 0.2222, 0.0858], ["H", "2i", 0.014, 0.592, 0.554], ["H", "2i", 0.1156, 0.8952, 0.693], ["H", "2i", 0.0971, 0.6702, 0.7886], ["H", "2i", 0.1425, 0.6076, 0.2195], ["H", "2i", 0.199, 0.3991, 0.6957], ["H", "2i", 0.2641, 0.7212, 0.3827], ["H", "2i", 0.2722, 0.9165, 0.9897], ["H", "2i", 0.3654, 0.021, 0.5186], ["H", "2i", 0.4215, 0.3291, 0.6908], ["H", "2i", 0.3687, 0.9353, 0.7932], ["H", "2i", 0.3634, 0.5107, 0.6052], ["H", "2i", 0.4574, 0.0065, 0.8915], ["O", "2i", 0.3176, 0.4615, 0.378], ["O", "2i", 0.4524, 0.2656, 0.9532], ["O", "2i", 0.4679, 0.7737, 0.6182], ["S", "2i", 0.3717, 0.3139, 0.3554], ["Cl", "2i", 0.0356, 0.1876, 0.9675], ["F", "2i", 0.2211, 0.9882, 0.245]], "relaxed_in": "r²SCAN+rVV10", "before_relaxation": {"source": "a measured one from the Crystallography Open Database", "space_group": "P-1", "cell": {"a": 8.434, "b": 9.917, "c": 10.106, "alpha": 73.99, "beta": 66.15, "gamma": 73.63}, "sites": [["C", "2i", 0.0185, 0.2924, 0.4997], ["C", "2i", 0.0764, 0.9174, 0.3406], ["C", "2i", 0.0931, 0.0086, 0.6352], ["C", "2i", 0.1181, 0.7776, 0.4057], ["C", "2i", 0.1233, 0.6412, 0.0044], ["C", "2i", 0.1696, 0.5931, 0.874], ["C", "2i", 0.1823, 0.5638, 0.1177], ["C", "2i", 0.1916, 0.2198, 0.4736], ["C", "2i", 0.2297, 0.0783, 0.5398], ["C", "2i", 0.2812, 0.4626, 0.8496], ["C", "2i", 0.2931, 0.4315, 0.0958], ["C", "2i", 0.3326, 0.4081, 0.7104], ["C", "2i", 0.3396, 0.3863, 0.9639], ["C", "2i", 0.3835, 0.3167, 0.1798], ["C", "2i", 0.4085, 0.9261, 0.8815], ["C", "2i", 0.4759, 0.2143, 0.096], ["H", "2i", 0.0062, 0.6108, 0.5468], ["H", "2i", 0.1166, 0.912, 0.6825], ["H", "2i", 0.1239, 0.6508, 0.8004], ["H", "2i", 0.1494, 0.5987, 0.2057], ["H", "2i", 0.2287, 0.427, 0.6825], ["H", "2i", 0.2379, 0.7301, 0.3862], ["H", "2i", 0.2941, 0.9286, 0.9625], ["H", "2i", 0.3489, 0.0294, 0.5198], ["H", "2i", 0.379, 0.305, 0.7263], ["H", "2i", 0.3908, 0.9411, 0.7881], ["H", "2i", 0.4236, 0.4569, 0.6315], ["H", "2i", 0.4639, 0.0018, 0.879], ["O", "2i", 0.3109, 0.455, 0.3814], ["O", "2i", 0.4516, 0.2542, 0.9636], ["O", "2i", 0.4756, 0.7761, 0.6182], ["S", "2i", 0.3666, 0.3099, 0.3582], ["Cl", "2i", 0.017, 0.1931, 0.974], ["F", "2i", 0.2097, 0.9859, 0.2479]]}}, "values": {"formation_energy_eV_per_atom": -0.225, "energy_above_hull_meV_per_atom": 252, "cohesive_energy_eV_per_atom": 5.08, "band_gap_eV": 3.5, "gap_is_direct": true, "least_direct_gap_eV": 3.5, "density_g_per_cm3": 1.62, "volume_Å3_per_atom": 10.19, "magnetic_order": "none", "covalent_groups_of_non_metals_per_formula_unit": {"C16H12ClFO3S": 1}, "dimensions_of_bonding": 0, "is_polar": false, "nearest_neighbours_Å": {"C–H": 1.08, "C–F": 1.35, "C–O": 1.36, "C–C": 1.37, "O–S": 1.44, "C–Cl": 1.74}, "neighbours": {"C1, C3, C4, C6, C7 and C9": "1 H at 1.08 Å and 2 C at 1.38 to 1.39 Å (C–C–C 116 to 121°)", "C2": "1 F at 1.35 Å and 2 C at 1.38 and 1.39 Å", "C5": "2 C at 1.39 Å (123° apart) and 1 Cl at 1.74 Å", "C8 and C14": "2 C at 1.37 to 1.44 Å (107 to 121° apart) and 1 S at 1.73 to 1.77 Å", "C10 and C11": "3 C at 1.38 to 1.49 Å", "C12 and C15": "3 H at 1.09 Å and 1 C at 1.47 to 1.49 Å", "C13 and C16": "1 O at 1.36 to 1.38 Å and 2 C at 1.37 to 1.47 Å", "H1, H2, H3, H4, H5, H6, H7, H8, H9, H10, H11 and H12": "1 C at 1.08 to 1.09 Å", "O1 and O3": "1 S at 1.44 Å", "O2": "2 C at 1.36 and 1.38 Å (108° apart)", "S": "2 O at 1.44 Å (120° apart) and 2 C at 1.73 and 1.77 Å", "Cl": "1 C at 1.74 Å", "F": "1 C at 1.35 Å"}, "lowest_mixture_of_other_formulas": [{"formula": "C", "share_of_atoms": 0.441}, {"formula": "(H3O)Cl·2H2O", "space_group": "Cc", "share_of_atoms": 0.162, "formation_energy_eV_per_atom": -1.036, "structure_is_from": "the Materials Project"}, {"formula": "CH4", "space_group": "I-43m", "share_of_atoms": 0.147, "formation_energy_eV_per_atom": -0.258, "structure_is_from": "the Materials Project"}, {"formula": "(H3O)F", "space_group": "Pnma", "share_of_atoms": 0.147, "formation_energy_eV_per_atom": -1.363, "structure_is_from": "the Materials Project"}, {"formula": "(H3O)Cl", "space_group": "R3m", "share_of_atoms": 0.073, "formation_energy_eV_per_atom": -0.969, "structure_is_from": "the Materials Project"}, {"formula": "S", "share_of_atoms": 0.029}], "energy_above_that_mixture_meV_per_atom": 252}, "measured": ["Measured at 173 K: a = 8.434 Å, b = 9.917 Å, c = 10.106 Å, α = 73.99°, β = 66.15° and γ = 73.63° (Choi and Lee, Acta Crystallographica E, 2014; COD 2239949). The relaxed volume is 4.9% smaller. In the measured cell, the relaxed fractional coordinates put every atom but H within 0.21 Å of its measured place, and every H within 0.71 Å. A measured place of H is often rough, above all where it was found with X-rays, which hardly see H and put it too near the atom that it is bonded to."], "notes_on_the_results": {"notes": ["The strongest bonds, judged by their lengths, form separate C₁₆H₁₂O₃SClF groups, and the shortest contact between those is H–H at 2.04 Å. Between atoms other than H it is C–O at 3.09 Å.", "Started from a learned potential's guess instead, DFT ends with 32 of the 68 atoms over 0.15 Å from the places that are given, by up to 1.00 Å for H, in a cell that is strained by up to 4%. That is 11 meV higher for all 68 atoms together, though on another k-mesh.", "The formation energy is relative to graphite, H₂ molecules, O₂ molecules, orthorhombic S₈, Cl₂ molecules and F₂ molecules.", "No moments survive from a start with parallel spins.", "The band gap is direct, at Γ. The valence bands are as high at the zone-boundary point k = (0, 0, 0.5), to within 0.01 eV. Here k is in the reciprocal axes of the conventional cell."]}, "run_times": {"relaxation_and_ground_state": ["The learned potential PET-MAD, first guess at the structure, which DFT may not use (68 atoms): 26 s on 4 vCPUs (Intel Xeon).", "r²SCAN+rVV10 single point, 2 runs (68 atoms, 12 k-points, spin-polarised): 11 to 33 s each on 16 vCPUs.", "r²SCAN+rVV10 relaxation, 7 runs (68 atoms): from 17 s (18 k-points, 2 steps) to 65 s (12 k-points, 17 steps) on 16 vCPUs, summing to 4.3 min.", "r²SCAN+rVV10 single point with band energies, 2 runs (68 atoms, 18 k-points): 31 s (bands at 15 k-points) and 47 s (bands at 68 k-points) on 16 vCPUs.", "Together these used 1.7 vCPU-hours."]}}